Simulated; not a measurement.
{"title": "SiH₂Cl₂(g) + H* → SiH₂Cl* + HCl(g), at a surface Al atom on H-covered AlN(0001)", "sort": "exchange with a surface group", "process": "epitaxy on AlN from the vapour, or its doping, pretreatment or contamination", "equation": "SiH₂Cl₂(g) + H* → SiH₂Cl* + HCl(g)", "surface": "H-covered AlN(0001): the face that ends in Al. Three top atoms in four bear H. The site is a surface Al atom. In the equation, * marks a group on the surface.", "molecules": ["dichlorosilane"], "series": [{"series": "exchange with a surface group, as the reaction changes (crystal: AlN; face: (0001); cover of the other sites: H; at a surface Al atom, with one top atom in four uncovered)", "what_changes": "the reaction", "here": "SiH₂Cl₂(g) + H* → SiH₂Cl* + HCl(g)"}, {"series": "exchange with a surface group, as the crystal changes (reaction: SiH₂Cl₂(g) + H* → SiH₂Cl* + HCl(g); face: (0001); cover of the other sites: H)", "what_changes": "the crystal", "here": "AlN, at a surface Al atom, with one top atom in four uncovered"}, {"series": "exchange with a surface group, as the face changes (reaction: SiH₂Cl₂(g) + H* → SiH₂Cl* + HCl(g); crystal: AlN; cover of the other sites: H)", "what_changes": "the face", "here": "(0001), at a surface Al atom, with one top atom in four uncovered"}], "method": {"slab": "The slab has 8 atomic layers, and was built at the bulk's r²SCAN+rVV10 lattice constants. Its lowest two layers are held, as is the underside's ending of H on three dangling bonds in four and BF₃ on the fourth. The top's reconstruction and cover were chosen, and weren't tested against others. For this record DFT relaxed all but the 45 held atoms of the slab's 126 (Al₄₈B₃N₄₈H₁₈F₉), in a periodic cell of 10.75 by 10.75 Å at 120° (1.00 nm²) that is 27.5 Å high. Any DFT that went into making the slab beforehand, as for its lattice constants, was done in our DFT code, another plane-wave PAW code.", "dft": "Plane-wave PAW DFT in VASP 6.6.1, with a cutoff of 500 eV, a 2×2 mesh of k-points shifted from Γ by 0.5 and 0.5 of a step, Gaussian smearing of 0.02 eV and a dipole correction. Each gas is one molecule in a box, at the same cutoff. The PAW datasets are VASP's Al, B_GW, Cl_h, F_GW_new, H_GW, N_GW_new and Si, whose projectors are applied in real space on slabs. Structures were converged on r²SCAN+rVV10's own forces, to 0.03 eV/Å unless a doubt says otherwise, by our optimiser, in which a learned potential only chooses the next point. Each energy is then a single point from a fresh start, with its total moment held at a whole number. Where a closed shell on a slab had orbitals that polarise easily, or a narrow gap, a start with opposed moments was tried too, and a triplet if that won, if the gap was narrow or, in r²SCAN+rVV10, if one atom had filled and empty levels close together. A molecule with a small gap was tried at other total moments. Other methods began from r²SCAN+rVV10's moments, and on a slab kept an open shell's total. The lowest state is given, and that search can miss a lower one. The values in HSE06-D3(BJ), rev-vdW-DF2 and RPBE are such single points on r²SCAN+rVV10's structures, and not those methods' own minima or saddles. RPBE has no dispersion term, so can put a state that dispersion binds, as it does a large adsorbed molecule, far too high. Short launches in RPBE start each run, seed its spins, and print the charges of r²SCAN+rVV10's orbitals, which they then hold still. Their energies and forces, of which VASP can warn, aren't used.", "search": "Paths were searched with the potential PET-MAD (PET-MAD-S 1.6, learned from r²SCAN without spin), with D3(BJ) added. From 2 choices of reacting atoms it relaxed 240 poses with the bonds half made, tried to climb from 48 of them to saddles, and drove the bonds from 78 other starts, and found 0 paths. The choices were of these sorts: the molecule's Cl atom bonds to the surface group's H atom, and the rest of the molecule stays on the surface; the molecule's Si atom gives one of its own H atoms to the leaving group, and takes the surface's. A path, or another reaction altogether, may exist.", "zero_point_terms": "They are harmonic, from the vibrations of 10 atoms at and around the reacting bonds, with all the others held. Each is for r²SCAN+rVV10's own states, and needn't suit a method whose value is between others. DFT's are from central differences of 0.03 Å, which soften the turning of an X–H, so that a free H₂'s or HF's reads up to about 200i cm⁻¹. "}, "known_errors": ["This sort of step hasn't been checked against measurements. Where 17 of our saddles' energies from the gas were set against experiments, mostly for small molecules on silicon and metals, r²SCAN+rVV10 was off by 0.38 eV on average (70% of their mean size), and too low in 16. On the same structures the error was 0.30 eV (55%) in rev-vdW-DF2, 0.28 eV (51%) in RPBE. These checks, and any counts of repeated searches, are from calculations in our DFT code, another code. On our DFT code's structures for 81 cases, VASP's barriers and energies differed from that code's by a mean 0.016 eV in r²SCAN+rVV10 (1.4% of their mean size), by 0.009 eV or less in HSE06-D3(BJ) and RPBE (under 1%), and by 0.031 eV in rev-vdW-DF2 (3%). In the 38 quickest of 64 cases that were repeated whole, r²SCAN+rVV10's values differed by a median 0.013 eV (1%). But three of those searches ended with another path or site, and had values up to fourfold, or 1.5 eV, apart.", "In 94 random steps of this kind, a second search with two to four times the tries found a path more than 0.1 eV lower, or one with no barrier, in 6, where barriers averaged 1.0 eV. Six slower ones hadn't ended, and neither search can find a mechanism that wasn't among its routes.", "In our DFT code, a finer k-mesh moved barriers and reaction energies by under 0.01 eV on average (under 1%), and by 0.17 eV at most.", "Energies are electronic ones, extrapolated to no smearing, with no zero-point, thermal or entropy terms and no spin–orbit coupling. They hold for this slab and coverage, and the slab's size wasn't varied for this case."], "doubts": ["Some of these results are doubtful; see the notes after them."], "reacting_bonds": {"where_the_product's_search_began": "the molecule's Si atom gives one of its own H atoms to the leaving group, and takes the surface's", "bonds_to_form": ["Si127–Al6", "Si127–H125", "H130–Cl128"], "bonds_to_break": ["Si127–Cl128", "Si127–H130", "Al6–H125"]}, "outcome": "No path for this step was found, so the barrier is unknown. One search ended thus: “The search with the potential found no path.” The surface after the step is the product that the potential put first, relaxed by DFT. The lowest product found is another.", "values": [{"quantity": "barrier", "definition": "No path was found.", "eV": null}, {"quantity": "reaction energy, with further reactions", "definition": "The energy of the products apart less that of the reactants apart. It's negative where the step releases energy. It isn't that of the equation as written, since other bonds have changed too (in the surface after the step, Al1–Cl129, Al8–Si127, Al10–Si127 and H121–Si127 formed, and Si127–Cl129 parted).", "eV": {"r²SCAN+rVV10": -0.79, "HSE06-D3(BJ)": -1.01, "rev-vdW-DF2": -0.77, "RPBE": -0.15}}, {"quantity": "reaction energy to the lowest product found", "definition": "The same equation's energy, to the lowest product of a separate search over sites and conformers, which a learned potential proposed and DFT relaxed. No path to that product was calculated. This case's series take this value. In it Al6 is bonded to N17, N16, N20 and Si127; H125 is bonded to Si127; Si127 is bonded to H131, H125, Cl129 and Al6. It's also held by Al1–Cl129.", "eV": {"r²SCAN+rVV10": -0.35, "HSE06-D3(BJ)": -0.6, "rev-vdW-DF2": -0.37, "RPBE": 0.22}, "agreement": "The slab's 3 methods with dispersion agree on the sign, and span 0.25 eV, or 71% of r²SCAN+rVV10's value. RPBE, without dispersion, has the opposite sign to r²SCAN+rVV10."}], "notes": ["HSE06-D3(BJ)'s exact exchange is on VASP's coarser grid (PRECFOCK = Fast). "], "states": {"about": "All of these are r²SCAN+rVV10's, unless a key names another method. An atom's number is its place in the cell, and a bonded neighbour is any atom within about 1.3 times the sum of the covalent radii, which at a saddle can be a mere contact. Stiff vibrations are the harmonic ones above 1300 cm⁻¹, of the atoms around the reacting bonds alone. A slab's gap and edges are those of the whole thin slab at its k-points, surface states and underside included, so they aren't the material's own. Those points omit Γ, so they can overstate even the slab's gap, and serve only to compare states. Where a molecule has no bound empty level, its LUMO is a state of its box. The dipole is the whole cell's, and is positive where its positive end is on top. Bader's charges are from VASP's smooth valence density, in basins that critic2 found, and in tests lay up to 0.23 e from those of our DFT code (about 6% of Si's, and 10% of H's). ", "in_order": [{"state": "the surface before the step", "is": "a minimum", "lengths_Å": {"Al6–H125": 1.58}, "stiff_vibrations_per_cm": [1952], "bonded_neighbours_Å": {"Al6": "H125 1.58, N17 1.91, N16 1.93, N20 1.93", "H125": "Al6 1.58"}, "bader_charges_e": {"Al6": 2.34, "H125": -0.71}, "gap_eV": {"r²SCAN+rVV10": 4.03, "HSE06-D3(BJ)": 4.84}, "band_edges_from_the_vacuum_eV": {"r²SCAN+rVV10": {"highest_filled": -8.14, "lowest_empty": -4.11}, "HSE06-D3(BJ)": {"highest_filled": -8.65, "lowest_empty": -3.81}}, "dipole_e_Å": -0.37}, {"state": "the arriving gas", "is": "a molecule of SiH₂Cl₂", "lengths_Å": {"H130–Cl128": 2.87, "Si127–Cl128": 2.04, "Si127–H130": 1.47}, "stiff_vibrations_per_cm": [2264, 2277], "bonded_neighbours_Å": {"Si127": "H131 1.47, H130 1.47, Cl129 2.04, Cl128 2.04", "Cl128": "Si127 2.04", "H130": "Si127 1.47"}, "bader_charges_e": {"Si127": 2.76, "Cl128": -0.76, "H130": -0.62}, "homo_lumo_gap_eV": {"r²SCAN+rVV10": 7.41, "HSE06-D3(BJ)": 8.05}}, {"state": "the surface after the step", "is": "a minimum", "lengths_Å": {"Si127–Al6": 2.48, "Si127–H125": 1.48, "Al6–H125": 3.86}, "stiff_vibrations_per_cm": [1730, 2223], "bonded_neighbours_Å": {"Al6": "N17 1.87, N16 1.87, N20 1.92, Si127 2.48", "H125": "Si127 1.48", "Si127": "H125 1.48, H131 1.59, H121 1.59, Al6 2.48, Al8 2.98, Al10 2.99"}, "bader_charges_e": {"Al6": 2.33, "H125": -0.58, "Si127": 1.31}, "gap_eV": {"r²SCAN+rVV10": 3.84, "HSE06-D3(BJ)": 4.65}, "band_edges_from_the_vacuum_eV": {"r²SCAN+rVV10": {"highest_filled": -7.44, "lowest_empty": -3.6}, "HSE06-D3(BJ)": {"highest_filled": -7.95, "lowest_empty": -3.3}}, "dipole_e_Å": 0.01, "other_bonds_since_the_reactants": "Al1–Cl129, Al8–Si127, Al10–Si127, Al10–H131 and H121–Si127 formed, and Si127–Cl129 parted"}, {"state": "the leaving gas", "is": "a molecule of HCl", "lengths_Å": {"H130–Cl128": 1.28}, "stiff_vibrations_per_cm": [2972], "bonded_neighbours_Å": {"Cl128": "H130 1.28", "H130": "Cl128 1.28"}, "bader_charges_e": {"Cl128": -0.29, "H130": 0.29}, "homo_lumo_gap_eV": {"r²SCAN+rVV10": 7.8, "HSE06-D3(BJ)": 8.31}}]}, "structures": {"about": "Positions in Å of the reacting groups and the atoms that hold them, with the vacuum along +z. The slab is periodic in its plane, so two bonded atoms may be printed a cell apart. The minima and saddles are r²SCAN+rVV10's.", "the surface before the step": "Al1 3.58 0.00 15.75; Al6 3.56 3.11 16.17; Al8 6.28 4.67 16.17; Al10 3.58 6.21 15.74; N16 4.49 1.56 15.47; N17 1.79 3.11 15.46; N20 4.49 4.65 15.46; H121 6.27 4.66 17.75; H125 3.58 3.11 17.75", "the surface after the step": "Al1 3.57 0.00 16.12; Al6 3.59 3.10 16.03; Al8 6.25 4.68 15.92; Al10 3.58 6.20 15.91; N16 4.49 1.56 15.48; N17 1.81 3.09 15.47; N20 4.48 4.66 15.35; H121 5.77 4.63 17.71; H125 4.35 4.40 19.58; Si127 4.27 4.29 18.11; Cl129 3.59 0.18 18.24; H131 3.79 5.76 17.73"}, "notes_on_the_results": {"doubts": ["By the surface after the step, Al1–Cl129, Al8–Si127, Al10–Si127 and H121–Si127 formed, and Si127–Cl129 parted too. The equation doesn't show that, and the energies include it."]}, "run_times": ["relaxations with the learned potential PET-MAD and D3(BJ) (126 atoms): 49 s on 8 vCPUs (AMD EPYC).", "search for the step's paths with the learned potential PET-MAD and D3(BJ), 2 runs (131 atoms): 4,161 to 21,138 s each on 16 vCPUs (AMD EPYC, Intel Xeon).", "search for the lowest product with the learned potential PET-MAD and D3(BJ) (131 atoms): 374 s on 16 vCPUs (AMD EPYC).", "r²SCAN+rVV10 relaxation in VASP, with the learned potential PET-MAD choosing the steps, 3 runs (126 to 129 atoms): 469 to 1,707 s each on 32 vCPUs (AMD EPYC, Intel Xeon).", "r²SCAN+rVV10 single point in VASP, after a rough start in RPBE, 3 runs (126 to 129 atoms): 306 to 444 s each on 32 vCPUs (AMD EPYC, Intel Xeon).", "r²SCAN+rVV10 relaxation of a molecule in VASP, with the learned potential PET-MAD choosing the steps, 2 runs (2 to 5 atoms): 66 to 102 s each on 8 vCPUs (AMD EPYC).", "r²SCAN+rVV10 single point of a molecule in VASP, after a rough start in RPBE, 2 runs (2 to 5 atoms): 119 to 133 s each on 8 vCPUs (AMD EPYC).", "rev-vdW-DF2 single point of a molecule in VASP, after a rough start in RPBE, 2 runs (2 to 5 atoms): 33 to 50 s each on 8 vCPUs (AMD EPYC).", "RPBE single point of a molecule in VASP, after a rough start in RPBE, 2 runs (2 to 5 atoms): 18 s each on 8 vCPUs (AMD EPYC, Intel Xeon).", "HSE06-D3(BJ) single point of a molecule in VASP, after a rough start in RPBE, 2 runs (2 to 5 atoms): 26 to 42 s each on 8 vCPUs (AMD EPYC).", "rev-vdW-DF2 single point in VASP, after a rough start in RPBE, 3 runs (126 to 129 atoms): 290 to 371 s each on 16 vCPUs (Intel Xeon).", "RPBE single point in VASP, after a rough start in RPBE, 3 runs (126 to 129 atoms): 322 to 334 s each on 16 vCPUs (AMD EPYC, Intel Xeon).", "HSE06-D3(BJ) single point in VASP, after a rough start in RPBE, 3 runs (126 to 129 atoms): 1,820 to 2,289 s each on 32 vCPUs (AMD EPYC).", "r²SCAN+rVV10 force constants by finite differences in VASP, 2 runs (126 to 129 atoms): 5,094 to 10,744 s each on 32 vCPUs (AMD EPYC).", "r²SCAN+rVV10 force constants by finite differences in VASP, 2 runs (2 to 5 atoms): 328 to 931 s each on 8 vCPUs (AMD EPYC)."]}